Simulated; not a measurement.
{"formula": "BiNiSbO6", "space_group": "P4_2nm", "property": "relaxed structure and formation energy", "method": {"name": "r²SCAN+U (U = 2.4 eV on Ni)", "program": "dft", "known_error": "On oxides and halides with a U in our tests, it missed measured formation enthalpies by 0.03 eV per atom and volumes by 1% on average. Its competing phases and elements may have used any of our builds. Put on one zero, their energies agreed within 0.13 meV per atom in nine of ten, but about one magnetic run in fifty ended in another state."}, "notes": ["A learned potential took the relaxation's first steps, and DFT finished it. No distortion of lower symmetry was looked for, except any that an order of spins or orbitals brings, so the crystal may be unstable against one.", "The values with spin–orbit coupling rest on a further run, with no atom moved and the spins started along c. All the others leave it out. In our tests on four compounds of Pb, formation energies lay 0.12 eV per atom below measured enthalpies on average without the coupling, and 0.03 below with it.", "The hull is built from a list of measured and predicted phases of these elements, in the same method. Most of those were relaxed by a learned potential and then loosely by DFT, which in a few left the potential's cell as it was.", "The energies of the metals with a U, and of O₂, F₂ and Cl₂, each have a shift that is fitted to measured formation enthalpies.", "A label such as O1 counts that element's sites, in the structure's order.", "Our list of phases has no other structure of this formula, so none was compared.", "Its gap is called direct or indirect in the zone of the magnetic cell, which is twice as large as the crystal's primitive cell and folds its bands.", "In our tests on oxides of divalent Mn or Ni, the gap in r²SCAN with a U was mostly too narrow, by up to 1.8 eV.", "r²SCAN+U can choose the wrong magnetic order, or give one to a crystal that really has none."], "caution": "Some of these results are doubtful; see the notes after them.", "values": {"formation_energy_eV_per_atom": -1.337, "energy_above_hull_meV_per_atom": 17, "band_gap_eV": 0.6, "gap_is_direct": false, "least_direct_gap_eV": 0.64, "density_g_per_cm3": 7.54, "volume_Å3_per_atom": 11.88, "magnetic_order": "antiferromagnetic", "kind_of_order_is_decided_in_this_method": true, "net_moment_μB_per_formula_unit": 0.0, "formation_energy_with_spin_orbit_eV_per_atom": -1.279, "band_gap_with_spin_orbit_eV": 0.62, "dimensions_of_bonding": 3, "is_polar": true, "nearest_neighbours_Å": {"Sb–O": 1.98, "Ni–O": 2.05, "Bi–O": 2.1}, "neighbours": {"Bi": "6 O (4 at 2.10 and 2 at 2.12 Å) [BiO₆ octahedron, angles 76 to 102°]", "Ni": "6 O (2 at 2.05 and 4 at 2.06 Å) [NiO₆ octahedron, angles 75 to 101°]", "Sb": "6 O (2 at 1.98 and 4 at 2.00 Å) [SbO₆ octahedron, angles 79 to 100°]", "O1": "1 Sb at 1.98 Å, 1 Ni at 2.06 Å and 1 Bi at 2.10 Å", "O2": "1 Sb at 2.00 Å, 1 Ni at 2.05 Å and 1 Bi at 2.12 Å", "O3": "1 Sb at 2.00 Å, 1 Ni at 2.06 Å and 1 Bi at 2.10 Å"}, "shortest_distances_of_other_pairs_Å": {"Bi–Ni": 3.15, "Ni–Sb": 3.17, "Bi–Sb": 3.18}, "lowest_mixture_of_other_formulas": [{"formula": "BiSbO4", "space_group": "C2/c", "share_of_atoms": 0.667, "formation_energy_eV_per_atom": -1.614, "structure_is_from": "the Materials Project"}, {"formula": "Ni7O8", "space_group": "Fm-3m", "share_of_atoms": 0.238, "formation_energy_eV_per_atom": -1.166, "structure_is_from": "our own calculations"}, {"formula": "O2", "share_of_atoms": 0.095}], "energy_above_that_mixture_meV_per_atom": 17}, "structure": {"cell": {"a": 4.747, "c": 9.491}, "sites": [["Bi", "2a", 0, 0, 0], ["Ni", "2a", 0, 0, 0.3317], ["Sb", "2a", 0, 0, 0.6653], ["O", "4c", 0.1871, 0.1871, 0.5035], ["O", "4c", 0.1943, 0.1943, 0.8246], ["O", "4c", 0.2021, 0.2021, 0.1684]], "relaxed_in": "r²SCAN+U (U = 2.4 eV on Ni)", "before_relaxation": {"source": "a calculated one from the Alexandria database", "space_group": "P4_2nm", "cell": {"a": 4.82, "c": 9.622}, "sites": [["Bi", "2a", 0, 0, 0], ["Ni", "2a", 0, 0, 0.3316], ["Sb", "2a", 0, 0, 0.6651], ["O", "4c", 0.1851, 0.1851, 0.5026], ["O", "4c", 0.1948, 0.1948, 0.8236], ["O", "4c", 0.2022, 0.2022, 0.1698]]}}, "notes_on_the_results": {"notes": ["Through its 6 O, Bi shares edges with 1 Ni and 1 Sb, and corners with 4 Ni and 4 Sb. Through its 6 O, Ni shares edges with 1 Bi and 1 Sb, and corners with 4 Bi and 4 Sb. Through its 6 O, Sb shares edges with 1 Bi and 1 Ni, and corners with 4 Bi and 4 Ni.", "The formation energy is relative to rhombohedral Bi, Ni's fitted energy, rhombohedral Sb and O₂'s fitted energy.", "Occupations of the d shells' natural orbitals, out of 1 for each spin, with U = 2.4 eV on Ni: Ni, majority 1.00 × 2, 0.99 × 3 and minority 1.00, 0.99 × 2, 0.14, 0.13.", "Spin–orbit coupling changes the gap by at most a third, and on average narrows the direct gaps by under a third of the least one, so the bands are taken not to be inverted by it. Its band edges weren't searched for again with spin–orbit coupling, so its gap with that may be too wide."]}, "run_times": {"relaxation_and_ground_state": ["The learned potential PET-OMat, first guess at the structure, which DFT may not use (18 atoms): 6 s on 4 vCPUs (AMD EPYC).", "r²SCAN+U single point, 8 runs (18 atoms): from 19 s (100 k-points, light settings) to 60 s (192 k-points, spin-polarised) on 4 vCPUs (AMD EPYC), summing to 5.1 min.", "r²SCAN+U single point, 8 runs (spin-polarised): from 16 s (36 atoms, 75 k-points, light settings) to 60 s (36 atoms, 96 k-points) on 16 vCPUs (AMD EPYC), summing to 3.8 min.", "r²SCAN+U search for the lowest filling of the orbitals (18 atoms, 18 k-points, spin-polarised, light settings): 20 s on 4 vCPUs (AMD EPYC).", "r²SCAN+U relaxation (18 atoms, 100 k-points, spin-polarised, 6 steps): 22 s on 16 vCPUs (AMD EPYC).", "r²SCAN+U single point with band energies, 3 runs (36 atoms, spin-polarised): from 44 s (32 k-points, bands at 14 k-points) to 2.6 min (96 k-points, bands at 86 k-points) on 16 vCPUs (AMD EPYC), summing to 5.1 min.", "r²SCAN+U+SOC single point with band energies (36 atoms, 32 k-points, bands at 14 k-points): 8.4 min on 16 vCPUs (AMD EPYC).", "Together these used 5.1 vCPU-hours."]}}